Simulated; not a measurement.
{"title": "CF₂ inserting into the Si–O back bond of (*O)₂SiF₂, on α-cristobalite SiO₂(101) with 4.9 single silanols per nm² (after 1 HF)", "sort": "insertion into a back bond", "process": "chemical etching, by neutral molecules or atoms in a vacuum, with no ions, light or solvent", "equation": "(*O)₂SiF₂ + CF₂(g) → (*O)SiF₂–CF₂–*O", "notation": "A star marks an atom that is bound to the rest of the solid, a dot a dangling bond, and (g) one molecule or atom in the gas.", "surface": "α-cristobalite SiO₂(101) with 4.9 single silanols per nm². On the reacting Si atom, F took the place of OH. The surface had already been through (*O)₃SiF + HF(g) → (*O)₂SiF₂ + *OH. Each earlier step gave the lowest such product that a search found, whatever its barrier.", "molecules": ["CF₂, difluorocarbene"], "series": [{"series": "An insertion into one of a surface atom's bonds (the etchant: CF₂; the atom's end groups: F₂; the atom's bonds to the solid: 2; the earlier steps: 1 × HF; the kind of bond: one to the solid)", "what_changes": "the surface and its site", "here": "α-cristobalite SiO₂(101) with 4.9 single silanols per nm²; site 1; (*O)₂SiF₂; bond to *O (a back bond)"}, {"series": "An insertion into one of a surface atom's bonds (the etchant: CF₂; the surface: α-cristobalite SiO₂(101) with 4.9 single silanols per nm²; the site: 1; the atom's end groups at first: F; the kind of bond: one to the solid; the earlier steps' gas: HF)", "what_changes": "the number of earlier steps on that atom", "here": "1, (*O)₂SiF₂, bond to *O (a back bond)"}], "method": {"slab": "The slab was cut from the bulk crystal, with two sheets of tetrahedra. Its lowest layers are held at the bulk's places, and their cut bonds are capped with H. Its top was annealed with the learned potential PET-MAD-S 1.6, and r²SCAN+rVV10 then chose among several forms. For this record DFT relaxed all but the 40 held atoms of the slab's 113 (Si₃₂H₁₆O₆₃F₂), in a periodic cell of 12.86 by 12.86 Å at 99° (1.63 nm²) that is 25 Å high.", "dft": "Plane-wave PAW DFT, with a cutoff of 570 eV (around which the plane waves fade out), the Γ point alone, Gaussian smearing of 0.01 eV and a dipole correction. Each gas is one molecule in a box, at the same cutoff. Structures were converged on r²SCAN+rVV10's own forces, to 0.03 eV/Å unless a doubt says otherwise, by our optimiser, in which a learned potential only chooses the next point. Each energy is then a single point with a search for lower electronic states, magnetic ones included. The values in HSE06-D3(BJ), rev-vdW-DF2, RPBE and ωB97M-V are such single points on r²SCAN+rVV10's structures, and not those methods' own minima or saddles. RPBE has no dispersion term, so can put a state that dispersion binds, as it does a large adsorbed molecule, far too high.", "search": "Paths were searched with the potential PET-MAD (PET-MAD-S 1.6, learned from r²SCAN without spin), with D3(BJ) added. From 2 choices of reacting atoms it relaxed 170 poses with the bonds half made, tried to climb from 20 of them to saddles, and drove the bonds from 16 other starts, and found 11 paths, repeats included. 3 of the lowest paths were then tried in DFT. The record gives one that runs downhill from the gas if there is one, and otherwise the lowest, preferring those without side reactions. Each saddle has a negative curvature in DFT, and was followed down on both sides. A lower path, or another reaction altogether, may exist. Any barrier between the gas and the path's start wasn't searched for in DFT. Beside those counts, a second search from 29 new starts, with another learned potential, offered DFT one further path. The path that is given came from it. The lowest product was also sought by a second search, from new starts.", "clusters": "A value “on a cluster” is the slab's in ωB97M-V, plus the named method's less ωB97M-V's on CH4F4O2Si2, which is cut from each structure around the reacting atoms, with H on its 4 cut bonds. A gas is its own cluster. Those runs are the DFT code's, all-electron and scalar-relativistic, with the functionals in x2c-TZVPPall with added diffuse functions, and with no counterpoise correction. CCSD(T) is on restricted Hartree–Fock orbitals, with a frozen core and frozen natural orbitals, in x2c-TZVPPall, and MP2 adds the step to x2c-QZVPPall with diffuse functions, without extrapolating. Whatever the cluster leaves out, such as most of a molecule's binding by dispersion, stays the hybrid's. As a test of the cut, the change from r²SCAN+rVV10 to ωB97M-V in the barrier differs by 0.06 eV between cluster and slab, or 10% of that value.", "zero_point_terms": "They are harmonic, from the vibrations of 9 atoms at and around the reacting bonds, with all the others held.", "warnings": "The optimiser's points go through the program's interface for dynamics, which can warn of a trajectory's energy whenever the search jumps to an unrelated structure. A real change of electronic state at a given structure shows against its single point, and is then listed as a doubt."}, "known_errors": ["Where 17 saddles from the same search were set against experiments, mostly for small molecules on silicon and metals, r²SCAN+rVV10's energy from the gas was off by 0.38 eV on average (70% of their mean size), and too low in 16. Against seven measured activation energies of eliminations from silanes, halodisilanes and germanes in the gas, r²SCAN+rVV10 with zero-point terms was off by 0.18 eV on average (8%), and missed our mark on the changes between like reactions (0.28 eV off, or about 100% of their mean size). On those molecules ωB97M-V (7%) and CCSD(T) (5%) met our marks.", "In a random 44 steps with a whole barrier, a harder search from another seed moved that by a mean 0.04 eV (3%), and lowered no highest saddle by over 0.05 eV, but in two it found only a barrier 0.3 or 0.5 eV (5 or 48%) higher. Of eight with a partial or stray path, it lowered one by 1.05 eV (75% of those barriers' mean). Of 11 with no barrier, it gave a saddle in one. ", "Energies are electronic ones, extrapolated to no smearing, with no zero-point, thermal or entropy terms and no spin–orbit coupling. They hold for this slab and coverage, and the slab's size wasn't varied for this case.", "A surface that earlier steps prepared may not be in its lowest form. "], "reacting_bonds": {"mechanism_searched": "The bond parts, and CF₂ bridges its two atoms.", "site_and_mechanism": "directly", "bonds_to_form": ["Si81–C114", "O85–C114"], "bonds_to_break": ["Si81–O85"]}, "outcome": "One saddle was found on the path.", "values": [{"quantity": "barrier", "definition": "The energy of the saddle less that of the adsorbed complex. The path itself starts 0.21 eV above the latter, and no barrier between those two was calculated.", "eV": {"r²SCAN+rVV10": 0.58, "CCSD(T) on a cluster": 0.91, "HSE06-D3(BJ)": 0.65, "rev-vdW-DF2": 0.61, "RPBE": 0.82, "ωB97M-V": 0.79}, "agreement": "The slab's 4 methods with dispersion span 0.21 eV, or 36% of r²SCAN+rVV10's value.", "zero_point_term_to_add_eV": {"r²SCAN+rVV10": 0.02}}, {"quantity": "saddle's energy from the gas", "definition": "The energy of the saddle less that of the reactants apart. It's negative where the saddle lies below the gas's level.", "eV": {"r²SCAN+rVV10": 0.16, "CCSD(T) on a cluster": 0.57, "HSE06-D3(BJ)": 0.27, "rev-vdW-DF2": 0.22, "RPBE": 0.72, "ωB97M-V": 0.45}, "agreement": "The slab's 4 methods with dispersion agree on the sign, and span 0.29 eV, or 181% of r²SCAN+rVV10's value. RPBE, without dispersion, has the same sign as r²SCAN+rVV10.", "zero_point_term_to_add_eV": {"r²SCAN+rVV10": 0.07}}, {"quantity": "reverse barrier", "definition": "The energy of the saddle less that of the path's end.", "eV": {"r²SCAN+rVV10": 1.2, "CCSD(T) on a cluster": 1.27, "HSE06-D3(BJ)": 1.24, "rev-vdW-DF2": 1.17, "RPBE": 1.05, "ωB97M-V": 1.25}, "agreement": "The slab's 4 methods with dispersion span 0.08 eV, or 7% of r²SCAN+rVV10's value.", "zero_point_term_to_add_eV": {"r²SCAN+rVV10": -0.05}}, {"quantity": "adsorption energy", "definition": "The energy of the adsorbed complex less that of the reactants apart. It's negative where the gas binds, before it reacts. Only places near the reacting sites were searched.", "eV": {"r²SCAN+rVV10": -0.42, "CCSD(T) on a cluster": -0.34, "HSE06-D3(BJ)": -0.38, "rev-vdW-DF2": -0.38, "RPBE": -0.1, "ωB97M-V": -0.34}, "agreement": "The slab's 4 methods with dispersion agree on the sign, and span 0.08 eV, or 19% of r²SCAN+rVV10's value. RPBE, without dispersion, has the same sign as r²SCAN+rVV10.", "zero_point_term_to_add_eV": {"r²SCAN+rVV10": 0.05}}, {"quantity": "reaction energy", "definition": "The energy of the path's end less that of the reactants apart. It's negative where the step releases energy. The product is the minimum in which this path ends, and may not be the lowest.", "eV": {"r²SCAN+rVV10": -1.04, "CCSD(T) on a cluster": -0.7, "HSE06-D3(BJ)": -0.97, "rev-vdW-DF2": -0.94, "RPBE": -0.33, "ωB97M-V": -0.8}, "agreement": "The slab's 4 methods with dispersion agree on the sign, and span 0.24 eV, or 23% of r²SCAN+rVV10's value. RPBE, without dispersion, has the same sign as r²SCAN+rVV10.", "zero_point_term_to_add_eV": {"r²SCAN+rVV10": 0.11}}], "rate_constants": {"about": "log₁₀ of rates in s⁻¹ over one saddle at one site, by harmonic transition-state theory. Each takes its method's energies, and r²SCAN+rVV10's quantum vibrations of the atoms that the zero-point terms cover, with those under 50 cm⁻¹ raised to that. The spread is that of the methods with dispersion. It isn't the whole error, since tunnelling, other paths, anharmonic motion and the other atoms' entropy are left out. None is given where a barrier is too low for the theory, or from a molecule that the method binds by under 3kT. They haven't been checked against measurements, and aren't rates of growth or etching.", "tables": [{"of": "From the gas over the saddle. It's for a free site and an ideal gas at 1 Torr, and holds while adsorbed molecules mostly desorb again. None is given where they would mostly fill the site.", "rates": [{"celsius": 25, "log10_per_second": {"r²SCAN+rVV10": -3.2, "CCSD(T) on a cluster": -10.2, "HSE06-D3(BJ)": -5.1, "rev-vdW-DF2": -4.3, "RPBE": -12.7, "ωB97M-V": -8.2}, "spread_in_decades": 7.0}, {"celsius": 250, "log10_per_second": {"r²SCAN+rVV10": -1.5, "CCSD(T) on a cluster": -5.5, "HSE06-D3(BJ)": -2.6, "rev-vdW-DF2": -2.1, "RPBE": -6.9, "ωB97M-V": -4.3}, "spread_in_decades": 4.0}, {"celsius": 600, "log10_per_second": {"r²SCAN+rVV10": -0.5, "CCSD(T) on a cluster": -2.8, "HSE06-D3(BJ)": -1.1, "rev-vdW-DF2": -0.8, "RPBE": -3.7, "ωB97M-V": -2.1}, "spread_in_decades": 2.3}]}, {"of": "From the adsorbed complex over the saddle. The molecule can desorb instead, so this doesn't rank gases by how readily they react.", "rates": [{"celsius": 25, "log10_per_second": {"r²SCAN+rVV10": 1.3, "CCSD(T) on a cluster": -4.4, "HSE06-D3(BJ)": 0.0, "rev-vdW-DF2": 0.8, "RPBE": null, "ωB97M-V": -2.4}, "spread_in_decades": 5.7}, {"celsius": 250, "log10_per_second": {"r²SCAN+rVV10": 5.4, "CCSD(T) on a cluster": 2.2, "HSE06-D3(BJ)": 4.7, "rev-vdW-DF2": 5.2, "RPBE": null, "ωB97M-V": 3.3}, "spread_in_decades": 3.2}, {"celsius": 600, "log10_per_second": {"r²SCAN+rVV10": 7.6, "CCSD(T) on a cluster": 5.7, "HSE06-D3(BJ)": 7.2, "rev-vdW-DF2": 7.5, "RPBE": null, "ωB97M-V": 6.4}, "spread_in_decades": 1.9}]}, {"of": "Backwards from the path's end over the saddle.", "rates": [{"celsius": 25, "log10_per_second": {"r²SCAN+rVV10": -6.6, "CCSD(T) on a cluster": -7.9, "HSE06-D3(BJ)": -7.4, "rev-vdW-DF2": -6.1, "RPBE": -4.2, "ωB97M-V": -7.5}, "spread_in_decades": 1.8}, {"celsius": 250, "log10_per_second": {"r²SCAN+rVV10": 1.9, "CCSD(T) on a cluster": 1.2, "HSE06-D3(BJ)": 1.4, "rev-vdW-DF2": 2.2, "RPBE": 3.3, "ωB97M-V": 1.4}, "spread_in_decades": 1.0}, {"celsius": 600, "log10_per_second": {"r²SCAN+rVV10": 6.5, "CCSD(T) on a cluster": 6.0, "HSE06-D3(BJ)": 6.2, "rev-vdW-DF2": 6.6, "RPBE": 7.3, "ωB97M-V": 6.2}, "spread_in_decades": 0.6}]}]}, "notes": ["Where two minima follow each other on the path, the saddle between them wasn't located. They can differ in conformation or in bonding.", "A separate search over sites and conformers found no product of this equation alone that lies more than 0.05 eV below this path's."], "states": {"about": "All of these are r²SCAN+rVV10's, unless a key names another method. An atom's number is its place in the cell, and a bonded neighbour is any atom within about 1.3 times the sum of the covalent radii, which at a saddle can be a mere contact. Energies count from the surface before the step, with any arriving gas far away. An imaginary wavenumber is from DFT's curvature along a direction that the optimiser's model gave, so its size is a lower limit. Stiff vibrations are the harmonic ones above 1300 cm⁻¹, of the atoms around the reacting bonds alone. A slab's gap and edges are those of the whole thin slab at its k-points, surface states and underside included, so they aren't the material's own. Where a molecule has no bound empty level, its LUMO is a state of its box. The dipole is the whole cell's, and is positive where its positive end is on top.", "in_order": [{"state": "the surface before the step", "is": "a minimum", "lengths_Å": {"Si81–O85": 1.6}, "bonded_neighbours_Å": {"Si81": "F112 1.57, F111 1.58, O78 1.60, O85 1.60", "O85": "Si81 1.60, Si61 1.61"}, "bader_charges_e": {"Si81": 3.39, "O85": -1.68}, "gap_eV": {"r²SCAN+rVV10": 6.63, "HSE06-D3(BJ)": 7.74}, "band_edges_from_the_vacuum_eV": {"r²SCAN+rVV10": {"highest_filled": -8.2, "lowest_empty": -1.57}, "HSE06-D3(BJ)": {"highest_filled": -9.13, "lowest_empty": -1.39}}, "dipole_e_Å": -0.15, "angles_deg": {"Si81–O85–Si61": 159}}, {"state": "the arriving gas", "is": "a molecule of CF₂", "bonded_neighbours_Å": {"C114": "F116 1.30, F115 1.30"}, "bader_charges_e": {"C114": 1.37}, "homo_lumo_gap_eV": {"r²SCAN+rVV10": 4.26, "HSE06-D3(BJ)": 5.7}}, {"state": "the adsorbed complex", "is": "a minimum off the path, the lowest that was found with the gas whole, which may lie at another site", "energy_eV": -0.42, "lengths_Å": {"C114–H102": 1.89, "C114–F112": 2.73}, "bonded_neighbours_Å": {"H102": "O98 0.99", "F112": "Si81 1.58", "C114": "F115 1.29, F116 1.29"}, "bader_charges_e": {"H102": 0.63, "F112": -0.86, "C114": 1.4, "sum over the atoms from the gas": 0.06}, "gap_eV": {"r²SCAN+rVV10": 4.43, "HSE06-D3(BJ)": 5.89}, "dipole_e_Å": -0.05}, {"state": "the path's start", "is": "a minimum", "energy_eV": -0.21, "lengths_Å": {"Si81–C114": 3.38, "O85–C114": 2.94, "Si81–O85": 1.6}}, {"state": "intermediate 1", "is": "a minimum", "energy_eV": -0.01, "lengths_Å": {"Si81–C114": 2.19, "O85–C114": 2.28, "Si81–O85": 1.64}}, {"state": "the saddle", "is": "a saddle", "energy_eV": 0.16, "lengths_Å": {"Si81–C114": 1.91, "O85–C114": 1.69, "Si81–O85": 1.8}, "angles_deg": {"O85–Si81–C114": 54, "Si81–O85–C114": 66}, "imaginary_wavenumber_per_cm": 184, "stiff_vibrations_per_cm": [1324], "bonded_neighbours_Å": {"Si81": "F111 1.60, F112 1.61, O78 1.63, O85 1.80, C114 1.91", "O85": "Si61 1.66, Si81 1.80, C114 1.69", "C114": "F116 1.31, F115 1.31, O85 1.69, Si81 1.91"}, "bader_charges_e": {"Si81": 3.35, "O85": -1.44, "C114": 1.15, "sum over the atoms from the gas": -0.2}, "gap_eV": {"r²SCAN+rVV10": 6.52, "HSE06-D3(BJ)": 7.69}, "dipole_e_Å": -0.16}, {"state": "the path's end", "is": "a minimum", "energy_eV": -1.04, "lengths_Å": {"Si81–C114": 1.91, "O85–C114": 1.35, "Si81–O85": 2.65}, "bonded_neighbours_Å": {"Si81": "F112 1.57, F111 1.59, O78 1.59, C114 1.91", "O85": "C114 1.35, Si61 1.63", "C114": "O85 1.35, F116 1.36, F115 1.38, Si81 1.91"}, "bader_charges_e": {"Si81": 3.28, "O85": -1.45, "C114": 1.19, "sum over the atoms from the gas": -0.14}, "gap_eV": {"r²SCAN+rVV10": 6.69, "HSE06-D3(BJ)": 7.81}, "dipole_e_Å": -0.16}]}, "structures": {"about": "Positions in Å of the reacting groups and the atoms that hold them, with the vacuum along +z. The minima and saddles are r²SCAN+rVV10's. The slab is periodic in its plane, so two bonded atoms may be printed a cell apart.", "the path's start": "Si61 7.34 14.17 11.86; O78 3.62 13.39 12.44; Si81 4.82 13.18 13.48; O85 6.26 13.53 12.88; F111 4.53 14.16 14.68; F112 4.75 11.73 14.09; C114 7.58 12.69 15.37; F115 8.11 13.87 15.50; F116 8.56 11.94 14.94", "the saddle": "Si61 7.37 14.21 11.83; O78 3.78 13.47 12.36; Si81 4.67 13.21 13.69; O85 6.24 13.63 12.91; F111 4.12 14.38 14.64; F112 4.05 11.81 14.19; C114 6.41 13.05 14.49; F115 7.01 14.01 15.16; F116 7.20 12.01 14.45", "the path's end": "Si61 7.46 14.17 11.84; O78 3.45 13.12 12.52; Si81 4.06 12.69 13.93; O85 6.32 13.39 12.72; F111 3.21 13.37 15.09; F112 4.13 11.16 14.25; C114 5.83 13.42 13.98; F115 5.81 14.71 14.45; F116 6.66 12.74 14.83"}, "run_times": ["r²SCAN+rVV10 relaxation, with the learned potential PET-MAD choosing the steps, 15 runs (111 to 116 atoms): 30 to 89 s each on 16 vCPUs (AMD EPYC, Intel Xeon).", "r²SCAN+rVV10 single point, with a search for lower electronic states, 19 runs (111 to 116 atoms): 40 to 96 s each on 16 vCPUs (AMD EPYC, Intel Xeon).", "search for the lowest product with the learned potential PET-MAD and D3(BJ), 2 runs (113 to 116 atoms): 444 to 576 s each on 16 vCPUs (AMD EPYC).", "r²SCAN+rVV10 relaxation of a molecule in the DFT code, with the learned potential PET-MAD choosing the steps, 2 runs (2 to 3 atoms): 11 to 23 s each on 8 vCPUs (AMD EPYC).", "r²SCAN+rVV10 single point of a molecule in the DFT code, with a search for lower electronic states, 2 runs (2 to 3 atoms): 17 to 26 s each on 8 vCPUs (AMD EPYC).", "relaxations with the learned potential PET-MAD and D3(BJ) (113 atoms): 721 s on 8 vCPUs (AMD EPYC).", "search for the step's paths with the learned potential PET-MAD and D3(BJ) (116 atoms): 3,141 s on 16 vCPUs (AMD EPYC).", "starts for a second search with the learned potential PET-MAD and D3(BJ) (116 atoms): 371 s on 8 vCPUs (AMD EPYC).", "searches for saddles and their ends with a learned potential, and not DFT (116 atoms): 77 s on one shared H100.", "single points on a second search's paths with the learned potential PET-MAD and D3(BJ) (116 atoms): 87 s on 4 vCPUs (AMD EPYC).", "r²SCAN+rVV10 search for saddles and their ends in the DFT code, with the learned potential PET-MAD choosing the steps (116 atoms): 480 s on 16 vCPUs (AMD EPYC).", "first guesses at the step's saddles with the learned potential PET-MAD and D3(BJ) (116 atoms): 499 s on 16 vCPUs (AMD EPYC).", "relaxations with a learned potential, and not DFT (116 atoms): 72 s on one shared H100.", "checks of the proposed structures with the learned potential PET-MAD and D3(BJ) (116 atoms): 42 s on 8 vCPUs (AMD EPYC).", "rev-vdW-DF2 single point of a molecule in the DFT code, with a search for lower electronic states (3 atoms): 15 s on 8 vCPUs (AMD EPYC).", "RPBE single point of a molecule in the DFT code, with a search for lower electronic states (3 atoms): 8 s on 8 vCPUs (AMD EPYC).", "HSE06-D3(BJ) single point of a molecule in the DFT code, with a search for lower electronic states (3 atoms): 16 s on 8 vCPUs (AMD EPYC).", "ωB97M-V single point of a molecule in the DFT code, with a search for lower electronic states (3 atoms): 32 s on 8 vCPUs (AMD EPYC).", "rev-vdW-DF2 single point, with a search for lower electronic states (113 atoms): 35 s on 16 vCPUs (AMD EPYC).", "RPBE single point, with a search for lower electronic states (113 atoms): 25 s on 16 vCPUs (AMD EPYC).", "HSE06-D3(BJ) single point, with a search for lower electronic states (113 atoms): 15 s on one H100.", "ωB97M-V single point, with a search for lower electronic states (113 atoms): 27 s on one H100.", "rev-vdW-DF2 single points on 3 structures in the DFT code, with a search for lower electronic states (116 atoms): 115 s on 16 vCPUs (AMD EPYC).", "RPBE single points on 3 structures in the DFT code, with a search for lower electronic states (116 atoms): 73 s on 16 vCPUs (AMD EPYC).", "HSE06-D3(BJ) single points on 3 structures in the DFT code, with a search for lower electronic states (116 atoms): 38 s on one H200.", "ωB97M-V single points on 3 structures in the DFT code, with a search for lower electronic states (116 atoms): 86 s on one H200.", "r²SCAN+rVV10 force constants by finite differences in the DFT code, 4 runs (113 to 116 atoms): 256 to 453 s each on 16 vCPUs (AMD EPYC).", "r²SCAN+rVV10 force constants by finite differences in the DFT code (3 atoms): 42 s on 8 vCPUs (AMD EPYC).", "single points of a molecule or a capped cluster in HSE06-D3(BJ), ωB97M-V, r²SCAN+rVV10, in a triple-zeta basis, in the DFT code, 5 runs (3 to 13 atoms): 3 to 15 s each on 8 vCPUs (AMD EPYC).", "CCSD(T) of a molecule or a capped cluster in a triple-zeta basis, with MP2 in a quadruple-zeta one, in the DFT code, 4 runs (10 to 13 atoms): 24 to 34 s each on 16 vCPUs (AMD EPYC).", "CCSD(T) of a molecule or a capped cluster in a triple-zeta basis, with MP2 in a quadruple-zeta one, in the DFT code (3 atoms): 6 s on 8 vCPUs (AMD EPYC)."]}